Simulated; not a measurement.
{"formula": "NaSc(SO4)2", "space_group": "C2/m", "property": "band gap", "method": {"name": "HSE06, without phonons or spin–orbit coupling, but for the values that name the coupling", "program": "dft"}, "notes": ["Coordinates of k are in the reciprocal axes of the conventional cell."], "structure": {"cell": {"a": 8.259, "b": 5.307, "c": 7.164, "beta": 90.07}, "sites": [["Na", "2a", 0, 0, 0], ["Sc", "2c", 0, 0, 0.5], ["S", "4i", 0.3555, 0, 0.2679], ["O", "4i", 0.2399, 0, 0.4262], ["O", "4i", 0.2771, 0, 0.0885], ["O", "8j", 0.0392, 0.2722, 0.7107]], "relaxed_in": "r²SCAN", "starting_structure": "a calculated one, made by putting other elements into a structure from the Materials Project or the Crystallography Open Database and relaxing it with the learned potential PET-OMat"}, "values": {"band_gap_eV": 6.18, "gap_type": "direct", "valence_top_at": "zone-boundary point k = (1, 0, 0)", "conduction_bottom_at": "zone-boundary point k = (1, 0, 0)", "least_direct_gap_eV": 6.18, "band_gap_with_spin_orbit_eV": 6.18}, "ground_state": {"method": "r²SCAN", "program": "dft", "energy_above_hull_meV_per_atom": 1, "band_gap_eV": 4.69, "magnetic_order": "none"}, "notes_on_the_results": {"notes": ["Spin–orbit coupling doesn't change the gap in r²SCAN on this structure, and so is taken not to change HSE06's."], "on_the_method": {"known_error": "In our tests on 19 crystals other than halides to which it gave over 6 eV, HSE06 missed the measured gap, mostly an edge of absorption, by 0.65 eV on average, and was usually too narrow."}}, "run_times": {"this_property": ["HSE06 single point with band energies (12 atoms, 36 k-points, bands at 6 k-points): 15 s on 16 vCPUs (Intel Xeon).", "r²SCAN+SOC single point with band energies (12 atoms, 60 k-points, with a search for the band edges over many further k-points): 16 s on 16 vCPUs (Intel Xeon).", "Together these used 8.3 vCPU-minutes.", "Of these, the runs added for a study of the band edges with spin–orbit coupling (methods run: r²SCAN+SOC) used 4.3 vCPU-minutes.", "A calculation may also rest on runs that weren't added for it."]}}